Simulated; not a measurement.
{"formula": "BaCrOsO6", "space_group": "P312", "property": "electric field gradients and quadrupole couplings", "method": {"name": "r²SCAN", "program": "dft", "known_error": "These runs use the DFT code's usual PAW data, as the ground state did."}, "notes": ["The gradients are for atoms at rest. Vzz is the tensor's principal value of largest size. A coupling is the size of eQVzz/h, for the isotope's tabulated quadrupole moment Q (Stone, IAEA, INDC(NDS)-0833, 2021).", "Spin–orbit coupling is left out, which can move the gradients at and beside Os. In our tests it moved some heavy elements' by next to nothing, and Bi's in Bi₂Se₃ by over half.", "We haven't compared a gradient at Os with measurement, so the known error doesn't cover it.", "The gradients are those of the magnetic state, whose order, uneven filling of the orbitals or slight distortion can give a site a gradient or an asymmetry that the structure's symmetry forbids. Where it makes a site's atoms differ, the largest is given. An NQR line leaves out the hyperfine field of that order, which would split it.", "The gradient at Os depends on how its open d shell is filled, which spin–orbit coupling, left out here, can change. In our tests on four salts of Fe with nearly degenerate d orbitals, the splittings were mostly 1.6 to 3 times too large.", "The remaining notes are on the crystal's structure and ground state.", "With spin–orbit coupling a gap in r²SCAN is usually too narrow, so it needn't be nearer the real one than the gap without.", "The magnetic orders were compared without spin–orbit coupling, which is strong on Os, and can change which is lowest.", "r²SCAN can choose the wrong magnetic order, or give one to a crystal that really has none."], "caution": "The crystal's structure or ground state is in some doubt; see the notes after the results.", "structure": {"cell": {"a": 5.161, "c": 5.648}, "sites": [["Ba", "1a", 0, 0, 0], ["Cr", "1d", "1/3", "2/3", 0.5], ["Os", "1f", "2/3", "1/3", 0.5], ["O", "6l", 0.3999, 0.0042, 0.6909]], "relaxed_in": "r²SCAN", "starting_structure": "a calculated one from the Alexandria database"}, "values": {"sites": {"Ba": {"Vzz_1e21_V_per_m2": -5.18, "asymmetry": 0.0, "isotope": "137Ba", "quadrupole_coupling_size_MHz": 29.6, "highest_NQR_line_MHz": 14.8}, "Cr": {"Vzz_1e21_V_per_m2": -1.82, "asymmetry": 0.0, "isotope": "53Cr", "quadrupole_coupling_size_MHz": 6.59, "highest_NQR_line_MHz": 3.29}, "Os": {"Vzz_1e21_V_per_m2": -22.7, "asymmetry": 0.0, "Vzz_axis": "along c", "isotope": "189Os", "quadrupole_coupling_size_MHz": 473, "highest_NQR_line_MHz": 236}, "O": {"Vzz_1e21_V_per_m2": 4.25, "asymmetry": 0.6, "isotope": "17O", "quadrupole_coupling_size_MHz": 2.63, "highest_NQR_line_MHz": 0.744}}}, "ground_state": {"method": "r²SCAN", "program": "dft", "energy_above_hull_meV_per_atom": 76, "magnetic_order": "antiferromagnetic"}, "notes_on_the_results": {"notes": ["By Löwdin's projections in the DFT code, Os's d orbitals hold 5.53 electrons, and dxy + dx²−y² − (dxz + dyz)/2 − dz² is −0.16, with z along the axis of Vzz. These counts move charge from anions to cations, so they compare only between sites with like neighbours, and to about 0.03 electron. A positive imbalance makes Vzz more positive, but uneven p orbitals, which aren't counted, often outweigh it.", "The remaining notes are on the crystal's structure and ground state.", "Without a U, the gap in r²SCAN of a compound with moments on an open d shell can be several times too narrow."]}, "run_times": {"this_property": ["r²SCAN single point with electric field gradients (18 atoms, 500 k-points, spin-polarised): 4.2 min on 4 vCPUs (Intel Xeon).", "r²SCAN single point (18 atoms, 500 k-points, spin-polarised): 34 s on 16 vCPUs (Intel Xeon).", "Together these used 26 vCPU-minutes."]}}